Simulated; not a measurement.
{"fragment": "SiH2CH3", "formula": "SiCH5", "covered_by": "acac*, 4 in the cell, or 2.6 a nm²", "abbreviations": {"acac": "acetylacetonate, C5H7O2"}, "face": "CoSi(100)", "about": "Part of a network of reactions for the thermal atomic layer deposition of CoSi on itself. The slab was cut from the crystal at rev-vdW-DF2's lattice (a = 4.419 Å), and is 7.5 Å thick, with its lowest 50% of atoms held and Co and Si outermost. In rev-vdW-DF2 it had the lowest surface energy, by only 1 to 3%, of 29 endings of 6 low-index faces that aren't polar, each in its smallest cell, at chemical potentials midway between those of the film's equilibria with its two neighbouring solids. In rev-vdW-DF2's tests of this slab with Cl, CO and an adatom, a finer k-mesh than the energies' moved an energy of adsorption by up to 0.008 eV (0.5%), a wider cell (where the site was the same) by 0.005 eV (0.3%), and more held layers by 0.01 eV (0.7%), where the percentages are of those energies' mean size. The clean slab has no moment in rev-vdW-DF2, but r²SCAN+rVV10 has a magnetic state that is 20 meV an atom lower, which isn't used.", "method": "Plane-wave PAW DFT in our DFT code. rev-vdW-DF2 made the structures and vibrations, from starts that learned potentials proposed, and r²SCAN+rVV10, optB88-vdW and RPBE are single points on those structures. optB88-vdW is close kin to rev-vdW-DF2, so their agreement shows little. RPBE has no dispersion, so it binds large fragments too weakly, to the slab and to each other. A star marks what is adsorbed. Energies are electronic, with no zero-point energy unless they say so. PET-MAD ran with D3 dispersion. The slab is Co64Si64, with its lowest 64 atoms held, in a cell of 1.56 nm² by 25 Å, with a dipole correction. Its k-mesh is 2×2 shifted for structures and 2×2 shifted for energies, which are extrapolated from a Gaussian smearing of 0.2 eV. Each energy had a search for lower electronic states. rev-vdW-DF2's also tested for a magnet, and the other methods have spin only where it found one. In a bond or a structure the slab's atoms are marked (s) and the layer's (l), and z is from the slab's highest atom under the layer alone. Atoms count as bonded within 1.22 times the sum of their covalent radii plus 0.1 Å, and hollows of different stacking aren't told apart. Wavenumbers are with the slab held still, so by the reduced mass the stretch of a bond to one of its atoms is too low, by up to about half where that atom is much the lighter. The layer is held still too, so the stretch of a heavy atom's bond to one of its light atoms can be several times too low. The layer's copies are spectators, and whatever the equation names is added to them. Every structure has that same count, which stay whole on the slab but are arranged anew, and its energy is taken against the layer alone, as its own search arranged it, which needn't be the lowest way. What is added can squeeze the spectators into the rest of a small cell, which can cost more than on a wide face at this coverage. Only a metal atom that is added, bare or in a complex, may bond to spectators, and not if one of its ligands is their like. Any other bond to one counts as another species, and so as another step. Whether such a layer would form, or last at a process's temperature, isn't tested here.", "the_layer_alone_in_rev-vdW-DF2": {"copies_by_their_bonds": {"C to 1 Co (×3); O to 1 Si (×2)": 1, "C to 1 Co (×2); O to 1 Si (×2)": 1, "C to 1 Co; C to 1 Co and 1 Si; O to 1 Si (×2)": 1, "O to 1 Co; O to 1 Si": 1}}, "known_errors": ["Against 9 binding energies of H, O and small molecules on Ru, Rh and Ir, derived from measurements, the mean absolute error was 0.33 eV (29% of the mean size) in rev-vdW-DF2, 0.49 (43%) in r²SCAN+rVV10, 0.33 (29%) in optB88-vdW and 0.29 (25%) in RPBE. In rev-vdW-DF2, all of them were too strong. RPBE's error is mostly that of NH₃ and two alkanes, which it binds too weakly or not at all. In rev-vdW-DF2, 7 differences between them of over 0.2 eV (0.61 on average) were 25% off, and 100% had the right sign. So rev-vdW-DF2 missed our pass mark (0.2 eV and 25%, with differences under 50% off and 85% right in sign). Trends between faces are barely tested. No measured case had a halogen, a precursor or a large ligand, or was on Mo or a compound.", "That check is of clean faces. Among spectators only two values were checked, water's binding among O on Ru and CO's barrier to burning among O on Rh (with 0.44 of a layer, against the measured 0.5), and the mean absolute error was 0.18 eV (20% of the mean size) in rev-vdW-DF2, 0.33 (37%) in r²SCAN+rVV10, 0.18 (21%) in optB88-vdW and 0.27 (30%) in RPBE. These are too few for a pass.", "A lower arrangement may exist. A fragment that is no step's reactant has seldom had such a start.", "Of 161 random states and tops on covered faces, a search twice as long from another seed found one lower by over 0.1 eV for 29 (18%), by 1.12 eV at most, and only a higher one for 25. It found one for 1 of the 2 that had none.", "In 14 random cases with no spin in the narrower cells, VASP's r²SCAN+rVV10 gave the saddles' heights over their two ends within 0.008 eV of this program's on average (1.0% of their mean size), and 0.04 eV at worst."], "search": "The learned potential PET-MAD relaxed 72 starts, and then 32 changes to the lowest. Some were set aside, as a spectator broke up (5 starts); it bonded to a spectator (3 starts). Another learned potential relaxed the lowest again. DFT relaxed 4 of the proposed structures.", "reaction": "CH4(g) + SiH4(g) → SiH2CH3* + 1.5 H2(g)", "its_energy_eV": {"covered": {"rev-vdW-DF2": 0.21, "r²SCAN+rVV10": 0.11, "optB88-vdW": 0.19, "RPBE": 1.14, "range": "1.03 eV, 250% of their mean size (0.10 eV without RPBE)", "signs": "agree"}, "clean": {"rev-vdW-DF2": -1.02, "r²SCAN+rVV10": -1.25, "optB88-vdW": -0.86, "RPBE": -0.24}}, "rise_from_the_clean_face_eV": {"rev-vdW-DF2": 1.23, "r²SCAN+rVV10": 1.36, "optB88-vdW": 1.05, "RPBE": 1.38, "range": "0.33 eV, 26% of their mean size (0.31 eV without RPBE)", "signs": "agree"}, "in_rev-vdW-DF2": {"bonded": "Si to 2 Co and 2 Si; H to 1 Co", "bonded_on_the_clean_face": "Si to 2 Co and 2 Si; H to 1 Co", "bonds_to_the_slab_Å": {"Si5–Co(s)": [2.27, 2.4], "Si5–Si(s)": [2.76, 2.81], "H6–Co(s)": [1.55]}, "own_bonds_Å": {"C1–H2": 1.1, "C1–H3": 1.1, "C1–H4": 1.1, "C1–Si5": 1.9, "Si5–H6": 1.72, "Si5–H7": 1.49}, "bader_charge_e": 0.15, "bader_charges_e": {"C1": -0.68, "H2": -0.0, "H3": 0.0, "H4": 0.02, "Si5": 1.9, "H6": -0.44, "H7": -0.65}, "work_function_eV": {"the_layer_alone": 3.63, "with_it": 3.44}, "wavenumbers_cm-1": "114 146 174 205 219 287 500 661 678 749 807 901 1125 1213 1388 1403 1760 2133 2931 3002 3036", "to_the_nearest_spectators_Å": ["H6–C(l) 2.31", "H4–H(l) 2.33", "Si5–O(l) 2.59"], "structure_Å": "C1 0.00 0.00 2.84; H2 0.39 -0.59 3.69; H3 -1.02 -0.34 2.62; H4 -0.04 1.06 3.13; Si5 1.17 -0.24 1.37; H6 1.07 -1.96 1.34; H7 2.54 -0.25 1.95; Co(s) 0.71 0.65 -0.81; Si(s) 2.83 -0.27 -0.84; Si(s) -0.99 -0.93 -0.28; Co(s) 1.19 -1.87 -0.21; C(l) 1.43 -3.70 2.82; H(l) -0.73 2.98 2.01; O(l) 2.05 2.16 1.81"}, "notes": ["Some of the clean face's values are from a cell of another width."], "run_times": ["a search for a fragment's layers with the learned potential PET-MAD (268 atoms): 9,609 s on 16 vCPUs (AMD EPYC).", "anneals by molecular dynamics, and relaxations with a learned potential, and not DFT (184 atoms): 136 s on one shared H100.", "relaxations with a learned potential, and not DFT, 2 runs (184 to 191 atoms): 2 to 4 s each on one shared H100.", "rev-vdW-DF2 relaxation of a slab in our DFT code, 8 runs (184 to 191 atoms): 283 to 1,600 s each on 16 vCPUs (AMD EPYC, Intel Xeon).", "rev-vdW-DF2 single point on a slab in our DFT code, with a search for lower electronic states, 4 runs (184 to 191 atoms): 63 to 2,833 s each on 16 vCPUs (AMD EPYC).", "a search for a fragment's poses with the learned potential PET-MAD (135 atoms): 248 s on 16 vCPUs (AMD EPYC).", "a search for a fragment's poses among spectators with the learned potential PET-MAD (191 atoms): 1,313 s on 16 vCPUs (AMD EPYC).", "r²SCAN+rVV10 single point on a slab in our DFT code, with a search for lower electronic states, 2 runs (184 to 191 atoms): 225 to 465 s each on 16 vCPUs (AMD EPYC, Intel Xeon).", "optB88-vdW single point on a slab in our DFT code, with a search for lower electronic states, 2 runs (184 to 191 atoms): 78 to 282 s each on 16 vCPUs (AMD EPYC, Intel Xeon).", "RPBE single point on a slab in our DFT code, with a search for lower electronic states, 2 runs (184 to 191 atoms): 47 to 103 s each on 16 vCPUs (AMD EPYC, Intel Xeon).", "rev-vdW-DF2 force constants of an adsorbate by finite differences in our DFT code, 2 runs (191 atoms): 461 to 751 s each on 16 vCPUs (AMD EPYC)."]}